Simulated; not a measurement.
{"formula": "KNa5Bi2", "space_group": "P3m1", "property": "relaxed structure and formation energy", "method": {"name": "r²SCAN+rVV10", "program": "dft"}, "notes": ["A learned potential took the relaxation's first steps, and DFT finished it. No distortion of lower symmetry was looked for, except any that an order of spins or orbitals brings, so the crystal may be unstable against one.", "The hull is built from a list of measured and predicted phases of these elements, in the same method. Most of those were relaxed by a learned potential and then loosely by DFT, which in a few left the potential's cell as it was.", "Without spin–orbit coupling, which lowers free atoms of Tl, Pb, Bi and Po, the cohesive energy is too high.", "A label such as Na1 counts that element's sites, in the structure's order.", "The formation energy is relative to bcc K, bcc Na and rhombohedral Bi.", "Our list of phases has no other structure of this formula, so none was compared.", "Without spin–orbit coupling, the gap in r²SCAN+rVV10 of a compound of Pb, Bi or Po can be far wider than the real one, as it is in PbTe and Bi₂Te₃.", "With spin–orbit coupling a gap in r²SCAN+rVV10 is usually too narrow, so it needn't be nearer the real one than the gap without."], "caution": "Some of these results are doubtful; see the notes after them.", "structure": {"cell": {"a": 5.465, "c": 10.056}, "sites": [["K", "1a", 0, 0, 0], ["Na", "1a", 0, 0, 0.3355], ["Na", "1b", "1/3", "2/3", 0.4924], ["Na", "1b", "1/3", "2/3", 0.8181], ["Na", "1c", "2/3", "1/3", 0.1989], ["Na", "1c", "2/3", "1/3", 0.6474], ["Bi", "1a", 0, 0, 0.6526], ["Bi", "1b", "1/3", "2/3", 0.1748]], "relaxed_in": "r²SCAN+rVV10", "before_relaxation": {"source": "a calculated one from the Open Quantum Materials Database", "space_group": "P3m1", "cell": {"a": 5.472, "c": 10.074}, "sites": [["K", "1a", 0, 0, 0], ["Na", "1a", 0, 0, 0.3372], ["Na", "1b", "1/3", "2/3", 0.491], ["Na", "1b", "1/3", "2/3", 0.8166], ["Na", "1c", "2/3", "1/3", 0.2061], ["Na", "1c", "2/3", "1/3", 0.6493], ["Bi", "1a", 0, 0, 0.6535], ["Bi", "1b", "1/3", "2/3", 0.1742]]}}, "values": {"formation_energy_eV_per_atom": -0.491, "energy_above_hull_meV_per_atom": 22, "cohesive_energy_eV_per_atom": 1.95, "band_gap_eV": 0.25, "gap_is_direct": false, "least_direct_gap_eV": 0.26, "density_g_per_cm3": 3.65, "volume_Å3_per_atom": 32.51, "magnetic_order": "none", "formation_energy_with_spin_orbit_eV_per_atom": -0.481, "band_gap_with_spin_orbit_eV": 0.0, "states_at_fermi_level_with_spin_orbit_per_eV_per_atom": null, "dimensions_of_bonding": 3, "is_polar": true, "nearest_neighbours_Å": {"Na–Bi": 3.16, "Na–Na": 3.28, "K–Na": 3.37}, "neighbours": {"K": "7 Na (1 at 3.37, 3 at 3.65 and 3 at 3.74 Å) and 4 Bi (1 at 3.49 and 3 at 3.61 Å)", "Na1": "4 Bi (1 at 3.19 and 3 at 3.54 Å), 1 K at 3.37 Å and 6 Na (3 at 3.44 and 3 at 3.53 Å)", "Na2": "4 Bi (1 at 3.19 and 3 at 3.54 Å) and 7 Na (1 at 3.28, 3 at 3.52 and 3 at 3.53 Å)", "Na3": "4 Na (1 at 3.28 and 3 at 3.59 Å), 4 Bi (3 at 3.57 and 1 at 3.59 Å) and 3 K at 3.65 Å", "Na4": "3 Bi at 3.16 Å, 3 Na at 3.44 Å and 3 K at 3.74 Å", "Na5": "3 Bi at 3.16 Å and 6 Na (3 at 3.52 and 3 at 3.59 Å)", "Bi1": "10 Na at 3.16 to 3.57 Å and 1 K at 3.49 Å", "Bi2": "8 Na at 3.16 to 3.59 Å and 3 K at 3.61 Å"}, "lowest_mixture_of_other_formulas": [{"formula": "Na3Bi", "space_group": "P6_3/mmc", "share_of_atoms": 0.5, "formation_energy_eV_per_atom": -0.495, "structure_is_from": "the Materials Project"}, {"formula": "KNa2Bi", "space_group": "Fm-3m", "share_of_atoms": 0.5, "formation_energy_eV_per_atom": -0.53, "structure_is_from": "the Materials Project"}], "energy_above_that_mixture_meV_per_atom": 22}, "notes_on_the_results": {"notes": ["The values with spin–orbit coupling rest on a further run, with no atom moved. All the others leave it out. Its states at the Fermi level have no value with spin–orbit coupling, since the mesh of k-points doesn't resolve so few.", "With a gap as narrow as this crystal's, r²SCAN+rVV10 can put the wrong valley lowest, as it does in Ge.", "The relaxed crystal is itself among the listed phases, one from OQMD.", "No moments survive from a start with parallel spins.", "The band gap is indirect, from A to Γ. The least direct gap lies at Γ.", "With spin–orbit coupling it has no gap, as the valence and conduction bands touch."], "on_the_method": {"known_error": "On compounds with a large volume per atom in our tests, it missed measured formation enthalpies by 0.06 eV per atom and volumes by 1.7% on average. Its competing phases and elements may have used any of our builds. Put on one zero, their energies agreed within 0.13 meV per atom in nine of ten, but about one magnetic run in fifty ended in another state."}}, "run_times": {"relaxation_and_ground_state": ["The learned potential PET-MAD, first guess at the structure, which DFT may not use (8 atoms): 18 s on 4 vCPUs (AMD EPYC).", "r²SCAN+rVV10 single point, 5 runs (8 atoms): from 9 s (196 k-points) to 19 s (75 k-points, spin-polarised) on 4 vCPUs, summing to 58 s.", "r²SCAN+rVV10 relaxation (8 atoms, 81 k-points, 4 steps): 19 s on 4 vCPUs (Intel Xeon).", "r²SCAN+rVV10 single point with band energies (8 atoms, 108 k-points, bands at 69 k-points): 8 s on 16 vCPUs (AMD EPYC).", "r²SCAN+rVV10 single point with band energies (8 atoms, 108 k-points, bands at 6 k-points): 13 s on 4 vCPUs (Intel Xeon).", "r²SCAN+rVV10+SOC single point with band energies (8 atoms, 75 k-points, bands at 7 k-points): 11 s on 16 vCPUs (AMD EPYC).", "r²SCAN+rVV10+SOC single point with density of states (8 atoms, 81 k-points, 648-point k-mesh for the density of states): 25 s on 16 vCPUs (Intel Xeon).", "Together these used 19 vCPU-minutes."]}}